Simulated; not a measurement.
{"formula": "YBi2NiO6", "space_group": "R3", "property": "magnetic ground state among collinear orders", "method": {"name": "r²SCAN+U (U = 2.4 eV on Ni)", "program": "dft", "known_error": "On oxides and halides with a U in our tests, it told rightly whether a magnet has a net moment or is an antiferromagnet in 158 of 184, missed measured ordered moments by 0.3 μB on average, and gave an order to 10 of 11 that really have none. Its competing phases and elements may have used any of our builds. Put on one zero, their energies agreed within 0.13 meV per atom in nine of ten, but about one magnetic run in fifty ended in another state."}, "notes": ["The moments are spins alone, and a site's is that within a sphere whose radius is about 0.4 of its atom's shortest bond.", "A label such as Bi1 counts that element's sites, in the structure's order.", "The values with spin–orbit coupling rest on a further run, with no atom moved and the spins started along c. All the others leave it out.", "In our tests on oxides of divalent Mn or Ni, the gap in r²SCAN with a U was mostly too narrow, by up to 1.8 eV."], "caution": "Some of these results are doubtful; see the notes after them.", "values": {"magnetic_order": "antiferromagnetic", "kind_of_order_is_decided_in_this_method": false, "net_moment_μB_per_formula_unit": 0.0, "site_moments_μB": {"Bi1": [0.1, -0.1], "Ni": [1.74, -1.74], "O1": [0.19, -0.19], "O2": [0.11, -0.11]}, "with_spin_orbit": {"sizes_of_spin_moments_μB": {"Ni": 1.74, "O": 0.15}}, "without_it_on_the_same_k_points": {"sizes_of_spin_moments_μB": {"Ni": 1.74, "O": 0.15}}, "list_of_orders": [{"order": "the ground state's order (spins opposed in none of the Ni–Ni pairs at 5.72 Å and all at 5.93 Å)", "energy_meV_per_magnetic_atom": -0.5}, {"order": "spins opposed in none of the Ni–Ni pairs at 5.72 Å and half at 5.93 Å", "energy_meV_per_magnetic_atom": -0.2}, {"order": "parallel spins", "energy_meV_per_magnetic_atom": 0}, {"order": "spins opposed in 1/3 of the Ni–Ni pairs at 5.72 Å and 5/6 at 5.93 Å", "energy_meV_per_magnetic_atom": 8.7}]}, "structure": {"cell": {"a": 5.719, "c": 14.776}, "sites": [["Y", "3a", 0, 0, 0], ["Bi", "3a", 0, 0, 0.2144], ["Bi", "3a", 0, 0, 0.7256], ["Ni", "3a", 0, 0, 0.5113], ["O", "9b", 0.0155, 0.726, 0.6058], ["O", "9b", 0.0207, 0.4038, 0.778]], "relaxed_in": "r²SCAN+U (U = 2.4 eV on Ni)", "starting_structure": "a calculated one from the Alexandria database"}, "ground_state": {"method": "r²SCAN+U", "program": "dft", "energy_above_hull_meV_per_atom": 143}, "notes_on_the_results": {"notes": ["By their coarse meshes of k-points, the list's energies can be several meV off.", "The magnetic order is undecided, since the lowest states are too close to rank with confidence. One of them has a net moment of 3.0 μB per formula unit, and the values are for another. Spins are parallel out to 5.72 Å, and opposed in all of the Ni–Ni pairs at 5.93 Å and in all at 8.24 Å. The spins form alternating (001) layers, 4.9 Å apart.", "This is the lowest state found from seven collinear starts. The list's distances and energies, per Ni, are from rougher runs with fewer k-points, on the structure relaxed from parallel spins. With the full k-points, and relaxed only where that promised a gain, this state lies 0.5 meV per Ni below parallel spins. Relaxing this order promised next to no gain, so its structure is the one to which the parallel start relaxed. The gap depends on the order: in r²SCAN+U and on the same k-points, another state, with a net moment of 3.0 μB per formula unit, has a gap that is 0.06 eV narrower. The list leaves out further states, from +17.3 up.", "The electrons with a U may settle in several states, and this is the lowest that a search found in this cell."]}}